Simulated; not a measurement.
{"formula": "Cu3O2(BO3)", "space_group": "P2_1/c", "property": "band gap and magnetic moments under pressure", "method": {"name": "r²SCAN, from cells of slightly less and more volume with the shape and atoms relaxed, at 0 K", "program": "dft", "known_error": "In our tests of r²SCAN on nine mostly stiff crystals without moments, the gap's dE/d ln V was on average 1.0 eV from the measured one and its dE/dP 7 meV per GPa, though a soft crystal's error per GPa can be many times that, and those tests say nothing of a magnet's slopes."}, "notes": ["The remaining notes are on the crystal's structure and ground state.", "r²SCAN can choose the wrong magnetic order, or give one to a crystal that really has none."], "caution": "Some of these results are doubtful; see the notes after them.", "values": {"gap_slope_with_pressure_meV_per_GPa": -16.8, "gap_slope_with_log_volume_eV": 1.07, "least_direct_gap_slope_with_log_volume_eV": 0.71, "log_moment_slope_with_log_volume": -0.81, "hydrostatic_bulk_modulus_GPa": 63.8}, "structure": {"cell": {"a": 3.238, "b": 11.666, "c": 9.705, "beta": 101.54}, "sites": [["Cu", "2a", 0, 0, 0], ["Cu", "2d", 0.5, 0, 0.5], ["Cu", "4e", -0.0069, 0.2192, 0.4934], ["Cu", "4e", 0.509, 0.6157, 0.262], ["B", "4e", 0.4797, 0.6371, 0.7442], ["O", "4e", -0.1156, 0.0767, 0.3947], ["O", "4e", 0.0459, 0.1439, 0.0909], ["O", "4e", 0.475, 0.7388, 0.6716], ["O", "4e", 0.4325, 0.537, 0.6669], ["O", "4e", 0.4712, 0.1385, 0.6131]], "relaxed_in": "r²SCAN", "starting_structure": "a calculated one from the Materials Project"}, "ground_state": {"method": "r²SCAN", "program": "dft", "energy_above_hull_meV_per_atom": 28, "band_gap_eV": 0.1, "magnetic_order": "antiferromagnetic"}, "notes_on_the_results": {"notes": ["With 1% less and more volume (steps of 0.01 in ln V), and the shape and atoms relaxed, in the same magnetic order, the pressure changes by +0.68 and −0.60 GPa, which is a bulk modulus of 63.8 GPa. Each 1% of volume changes a by 0.69%, b by 0.06% and c by 0.38%, and the angles too.", "The r²SCAN gap changes by −10 meV when squeezed and by +11 meV when stretched, so dE/d ln V is 1.07 eV and dE/dP is −16.8 meV per GPa.", "The least direct gap changes by −7 meV when squeezed and by +7 meV when stretched, so its dE/d ln V is 0.71 eV and its dE/dP is −11.1 meV per GPa.", "The integral of the spin density's size, which is 0.23 μB per atom, changes by +0.85% when squeezed and by −0.76% when stretched, so d ln m/d ln V is −0.81.", "A slope of under 1 eV in the volume is within the method's error, so even its sign is unsure.", "The remaining notes are on the crystal's structure and ground state.", "The crystal's relaxation moved far from the starting structure.", "Without a U, the gap in r²SCAN of a compound with moments on an open d shell can be several times too narrow."]}, "run_times": {"this_property": ["r²SCAN relaxation in a fixed cell, 7 runs (36 atoms, 108 k-points, spin-polarised): from 75 s (2 steps) to 3.3 min (6 steps) on 16 vCPUs (AMD EPYC), summing to 15 min.", "r²SCAN single point with band energies, 3 runs (36 atoms, 108 k-points, spin-polarised): from 2.0 min (bands at 195 k-points) to 2.4 min (bands at 229 k-points) on 16 vCPUs (AMD EPYC), summing to 6.5 min.", "Together these used 5.8 vCPU-hours."]}}